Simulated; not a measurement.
{"formula": "KV(SO4)2", "space_group": "C2/m", "property": "electronic permittivity and Born charges", "method": {"name": "HSE06 perturbation theory, with the ions held, on the structure from r²SCAN+U (U = 1 eV on V), in its magnetic order and averaged over that order's domains", "program": "dft", "known_error": "In our tests of HSE06 on 15 magnetic insulators, beside four in which it gave no value or didn't finish, the electronic permittivity was typically 6% from the measured one, and no crystal's mean error was much over 10%, except in two compounds of Eu, whose values were 20 and 51% too high."}, "notes": ["The indices and the reflectance, at normal incidence, hold well below the gap and above the vibrations, and the polarisability is by Clausius and Mossotti's relation. A single permittivity is a mean over directions, and the single index and the reflectance follow from the mean electronic permittivity. The principal indices are listed lowest first, and the birefringence is their spread.", "Tensors have x along a and y in the plane of a and b, and a Born tensor is that of the atom at its site's listed position, with a row for each direction of the field. An element's sites are numbered in the structure's order.", "The structure's stability wasn't tested in HSE06.", "The remaining notes are on the crystal's structure and ground state.", "In our tests on oxides, the gap in r²SCAN with a U missed measured ones by 0.5 eV on average, and was about as often too wide as too narrow.", "r²SCAN+U can choose the wrong magnetic order, or give one to a crystal that really has none."], "caution": "The crystal's structure or ground state is in some doubt; see the notes after the results.", "structure": {"cell": {"a": 8.212, "b": 5.167, "c": 7.846, "beta": 94.23}, "sites": [["K", "2a", 0, 0, 0], ["V", "2c", 0, 0, 0.5], ["S", "4i", 0.3711, 0, 0.7011], ["O", "4i", 0.2421, 0, 0.5611], ["O", "4i", 0.3128, 0, 0.8705], ["O", "8j", 0.0225, 0.2673, 0.3186]], "relaxed_in": "r²SCAN+U (U = 1 eV on V)", "starting_structure": "a calculated one from the Materials Cloud three-dimensional crystals database, as copied in the data set Massive Atomic Diversity"}, "values": {"electronic_permittivity": 2.59, "refractive_index": 1.61, "principal_refractive_indices": [1.561, 1.603, 1.664], "birefringence": 0.103, "reflectance_below_the_gap": 0.055, "electronic_polarisability_Å3_per_formula_unit": 13.7, "electronic_permittivity_tensor": [[2.56, 0, -0.04], [0, 2.77, 0], [-0.04, 0, 2.45]], "born_charges_e": [{"site": "K", "mean": 1.27, "tensor": [[1.11, 0, 0.02], [0, 1.16, 0], [-0.09, 0, 1.53]]}, {"site": "V", "mean": 3.76, "tensor": [[3.84, 0, -0.7], [0, 4.53, 0], [0.3, 0, 2.89]]}, {"site": "S", "mean": 4.03, "tensor": [[4.07, 0, 0.63], [0, 4.6, 0], [-0.49, 0, 3.43]]}, {"site": "O1", "mean": -1.63, "tensor": [[-2.6, 0, -1.19], [0, -0.95, 0], [-0.7, 0, -1.34]]}, {"site": "O2", "mean": -1.37, "tensor": [[-1.18, 0, 0.28], [0, -1.07, 0], [0.47, 0, -1.85]]}, {"site": "O3", "mean": -1.78, "tensor": [[-1.39, -0.85, 0.31], [-0.9, -2.71, 0.7], [0.31, 0.51, -1.22]]}]}, "ground_state": {"method": "r²SCAN+U", "program": "dft", "energy_above_hull_meV_per_atom": 0, "magnetic_order": "antiferromagnetic", "kind_of_order_is_decided_in_this_method": false}, "notes_on_the_results": {"notes": ["The remaining notes are on the crystal's structure and ground state.", "The magnetic order is undecided, since the lowest states are too close to rank with confidence.", "The gap depends on the order: in r²SCAN+U and on the same k-points, another state, with a net moment of 2.0 μB per formula unit, has a gap that is 0.38 eV narrower."]}, "run_times": {"this_property": ["HSE06 single point (24 atoms, 16 k-points, spin-polarised): 6.5 min on 16 vCPUs (AMD EPYC).", "HSE06 DFPT permittivity and Born charges with their ground state (24 atoms, 16 k-points, further k-points of its own for the field's response, spin-polarised): 6.7 min on 32 vCPUs (AMD EPYC).", "Together these used 5.3 vCPU-hours."]}}